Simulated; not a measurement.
{"formula": "SnVTe4", "space_group": "C2/m", "property": "electric field gradients and quadrupole couplings", "method": {"name": "r²SCAN+rVV10", "program": "dft", "known_error": "In our tests on 74 crystals, none a known magnet or with a U, 83 quadrupole couplings lay typically 10% from the measured ones, but small ones can be far off, and in four salts with nearly degenerate d orbitals Fe's Mössbauer splittings were mostly 1.6 to 3 times too large."}, "notes": ["The gradients are for atoms at rest. Vzz is the tensor's principal value of largest size. A coupling is the size of eQVzz/h, for the isotope's tabulated quadrupole moment Q (Stone, IAEA, INDC(NDS)-0833, 2021). A site's number counts its element's sites in the structure's order.", "Spin–orbit coupling is left out, which can move the gradients at and beside Sn and Te. In our tests it moved some heavy elements' by next to nothing, and Bi's in Bi₂Se₃ by over half.", "The gradients are those of the magnetic state, whose order, uneven filling of the orbitals or slight distortion can give a site a gradient or an asymmetry that the structure's symmetry forbids. Where it makes a site's atoms differ, the largest is given. An NQR line leaves out the hyperfine field of that order, which would split it.", "The remaining notes are on the crystal's structure and ground state.", "r²SCAN+rVV10 can give a metal moments that are too large, or that the real one lacks, and can choose the wrong order."], "caution": "Some of these results are doubtful; see the notes after them.", "structure": {"cell": {"a": 13.092, "b": 3.78, "c": 7.239, "beta": 100.79}, "sites": [["Sn", "2a", 0, 0, 0], ["V", "2d", 0, 0.5, 0.5], ["Te", "4i", 0.1252, 0, 0.3814], ["Te", "4i", 0.3671, 0, 0.1603]], "relaxed_in": "r²SCAN+rVV10", "starting_structure": "a calculated one from the Alexandria database"}, "values": {"sites": {"Sn": {"Vzz_1e21_V_per_m2": -0.87, "asymmetry": 0.86}, "V": {"Vzz_1e21_V_per_m2": 6.04, "asymmetry": 0.77, "Vzz_axis": "along b", "isotope": "51V", "quadrupole_coupling_size_MHz": 7.59, "highest_NQR_line_MHz": 1.52}, "Te1": {"Vzz_1e21_V_per_m2": 19.4, "asymmetry": 0.82}, "Te2": {"Vzz_1e21_V_per_m2": -28.3, "asymmetry": 0.19}}}, "ground_state": {"method": "r²SCAN+rVV10", "program": "dft", "energy_above_hull_meV_per_atom": 92, "magnetic_order": "antiferromagnetic"}, "notes_on_the_results": {"notes": ["By Löwdin's projections, V's d orbitals hold 3.81 electrons, and dxy + dx²−y² − (dxz + dyz)/2 − dz² is +0.31, with z along the axis of Vzz. These counts move charge from anions to cations, so they compare only between sites with like neighbours, and to about 0.03 electron. A positive imbalance makes Vzz more positive, but uneven p orbitals, which aren't counted, often outweigh it.", "At Sn, Te1 and Te2, a coarser mesh of k-points may change the gradient by up to a quarter, or by 0.04 × 10²¹ V/m² where it is small.", "Where the asymmetry is near 1, Vzz's sign and axis say little."]}, "run_times": {"this_property": ["r²SCAN+rVV10 single point with electric field gradients, 2 runs (12 atoms, spin-polarised): 66 s (300 k-points) and 2.0 min (540 k-points) on 16 vCPUs (Intel Xeon).", "r²SCAN+rVV10 single point (12 atoms, 300 k-points, spin-polarised): 78 s on 16 vCPUs (Intel Xeon).", "Together these used 71 vCPU-minutes."]}}